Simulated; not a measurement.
{"formula": "BaZnSb2", "space_group": "Pnma", "property": "Mössbauer parameters", "of": {"nucleus": "121Sb"}, "method": {"name": "r²SCAN+rVV10", "program": "dft", "known_error": "In our tests its isomer shifts missed 16 measured ones by 0.5 mm/s on average, and its quadrupole couplings missed 83 measured ones of various elements, three of them Sb's, by 10% in the median."}, "notes": ["The parameters are for atoms at rest. Velocities are for the γ ray of 37.13 keV. The coupling is eQVzz, for the ground level's tabulated quadrupole moment Q of −543 mb (Stone, IAEA, INDC(NDS)-0833, 2021). A site's number counts its element's sites in the structure's order.", "The isomer shift is against InSb, from the density at the nucleus by a straight line that is fitted to the measured shifts of 16 sites. In our tests that line put InSb itself at +0.47 mm/s, and not at zero. How well it ranks similar crystals hasn't been tested.", "Spin–orbit coupling is left out, which can move the gradients at and beside Sb. In our tests it moved some heavy elements' by next to nothing, and Bi's in Bi₂Se₃ by over half.", "Where the asymmetry is near 1, the signs and Vzz's axis say little."], "structure": {"cell": {"a": 23.823, "b": 4.45, "c": 4.532}, "sites": [["Ba", "4c", 0.1178, 0.25, 0.2214], ["Zn", "4c", 0.2502, 0.25, 0.7201], ["Sb", "4c", 0.0017, 0.25, 0.71], ["Sb", "4c", 0.3167, 0.25, 0.2199]], "relaxed_in": "r²SCAN+rVV10", "starting_structure": "a guess, made by putting other elements into another crystal's structure, and relaxing or resizing it with learned potentials"}, "values": {"sites": {"Sb1": {"isomer_shift_mm_per_s": -1.17, "quadrupole_coupling_mm_per_s": 19.94, "Vzz_1e21_V_per_m2": -45.5, "asymmetry": 0.2, "Vzz_axis": "along a"}, "Sb2": {"isomer_shift_mm_per_s": 0.8, "quadrupole_coupling_mm_per_s": 1.19, "Vzz_1e21_V_per_m2": -2.71, "asymmetry": 0.83, "Vzz_axis": "along a"}}, "mean_isomer_shift_mm_per_s": -0.18}, "ground_state": {"method": "r²SCAN+rVV10", "program": "dft", "energy_above_hull_meV_per_atom": 0, "magnetic_order": "none"}, "notes_on_the_results": {"notes": ["By Löwdin's projections, Sb1's valence shell holds 1.66 s and 3.41 p electrons, of which the p orbital along the axis of Vzz holds 1.45 electrons, and the two across it 0.98 each on average; Sb2's valence shell holds 1.65 s and 4.29 p electrons, of which the p orbital along the axis of Vzz holds 1.47 electrons, and the two across it 1.41 each on average. These counts move charge from anions to cations, so they compare only between sites with like neighbours, and to about 0.03 electron. In our tests such counts followed large changes of a gradient, but not always those of about 10%. In a few test crystals an s electron was worth about −19 mm/s of shift, and a p electron +1."]}, "run_times": {"this_property": ["r²SCAN+rVV10 single point with electric field gradients, 2 runs (16 atoms): 16 s (216 k-points) and 31 s (396 k-points) on 16 vCPUs (AMD EPYC).", "r²SCAN+rVV10 single point (16 atoms, 216 k-points): 31 s on 16 vCPUs (AMD EPYC).", "Together these used 21 vCPU-minutes."]}}